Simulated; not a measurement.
{"property": "XPS core-level shifts at a defect", "host": "α-Al₂O₃", "formula": "Al2O3", "space_group": "R-3c", "defect": "Ca on a site of Al next to a vacancy of Al", "symbol": "Ca_Al–v_Al(-2)", "charge": -2, "series": ["Core-level shifts of Ca in α-Al₂O₃", "Core-level shifts of the host's atoms around a guest on a site of Al next to a vacancy of Al in α-Al₂O₃"], "method": "Every value is calculated by DFT, and not measured, in the plane-wave PAW program VASP 6.6.1. The cell has 190 sites, on a lattice from r²SCAN in our DFT code, with one mean-value k-point, a cutoff of 410 eV and the PAW files Al_GW, Ca_sv and O. The start is the lowest state of this charge in an earlier search of many sites, shapes and spins, in r²SCAN and HSE06. Its relaxation is in the meta-GGA r²SCAN, as a closed shell. That state's bonds, charges and core levels are used to choose at most three atoms, within 5.5 Å of the defect. On that structure, r²SCAN, the screened hybrid HSE06 and the GGA PBEsol give each one's binding energy as the difference of two total energies (ΔSCF), without and with a whole core hole. Its electron leaves the cell, the valence electrons relax, and the atoms and the other core electrons are held. The hole has no spin, and there is no spin–orbit coupling. Such an energy holds a constant of the PAW file, so only its shift is given, from a reference in the same supercell. Our own code aligns each cell with the perfect one by its far atoms' core levels, and takes out the potential of a charged defect's images, as Kumagai and Oba's point charges (Phys. Rev. B 89, 195205) in the crystal's calculated static permittivity. Bader charges are from critic2, with the smooth valence density summed in the whole density's basins, so they can differ from all-electron ones. The warm-ups start from neutral atoms' density, which in a charged cell draws a harmless warning from VASP's mixer (BRMIX).", "definitions": "A positive shift is to a higher binding energy. It's that between two peaks of one sample, with one Fermi level, in the limit of few defects. A defect that moves the Fermi level also moves all the peaks together, which isn't counted. A charged defect's own potential is counted, with no screening by free carriers or by a nearby defect of the other sign. The initial-state part is from the Kohn–Sham core level in the ground state, and the screening part is the rest, which is negative where the electrons screen the hole better than at the reference. The final state is the one that an SCF with a closed shell reached, and there are no satellites, widths or intensities. Few atoms lie beside a dilute defect, so a shift doesn't show that its peak could be seen. A small v is a vacancy.", "lab_check": "This method missed its lab check, whose mark was a mean miss of 25%. On 36 shifts of a host's atom with one or two known bonds changed, r²SCAN's mean miss was 0.63 eV, or 56% of the measured shifts' mean size (59% in HSE06 and 52% in PBEsol). Of the 34 that were measured at 0.3 eV or more, it gave 33 the right sign and 1 almost no shift, but it gave the smaller shift of Si–H in silicon the wrong sign. All are lines of O, C, Si, Ge or As, so no metal's line was checked, and none was measured at a lone defect in a bulk crystal. They are of the same bond at a surface, at an interface or in a film, where its strain, screening and charge differ. Our shift was too large in 13 of the 14 where our defect was charged (mostly O–H), and too small in 15 of the 22 where it was neutral. On 6 shifts between two forms of a guest, mostly in heavily doped or implanted samples, r²SCAN's mean miss was 2.55 eV (89%), with every sign right. Most of that miss is from two shifts in SiO₂ between forms of opposite charge, which it made about 2.5 times too large.", "known_error": "In our tests in r²SCAN, a cell about twice as large moved 35 shifts at 16 charged defects by a mean 0.02 eV (1.5% of their mean size) and at most 0.08, and 12 shifts at 6 neutral ones by a mean 0.04 eV (6%) and at most 0.15, at a deep defect in silicon. A cutoff of 600 eV with harder PAW files for the light elements moved 20 shifts by a mean 0.01 eV (0.7%). Like atoms' core levels in the perfect cells differ by up to 0.04 eV, and mostly by under 0.01, so a shift of under 0.1 eV means little. Searching 61 defects again, with three times the random moves, found a lower state at 7 of their 183 stable charges (4%).", "notes": ["In our tests on a few gas molecules, the frozen core of this PAW file for Al put two Al 2p shifts a mean 0.15 eV (12%) off all-electron ΔSCF's in PySCF."], "lines": [{"line": "Ca 2p", "atom": "Ca2", "which": "the defect's own Ca", "neighbours_in_r²SCAN": "7 O at 2.12 to 2.89 Å", "Bader_charge_in_r²SCAN_e": 1.54, "against": "the line of Ca_Al(-1) in the same crystal", "shift_eV": {"r²SCAN": 0.68, "HSE06": 0.71, "PBEsol": 0.61}, "agreement_between_methods": "The three methods agree on the sign. They span 0.10 eV, or 15% of their mean size.", "parts_in_r²SCAN_eV": {"initial_state": 0.74, "screening": -0.06}, "alignment_and_images_included_in_r²SCAN_eV": -0.41, "reference_sites_in_r²SCAN": [{"neighbours": "6 O at 2.08 to 2.29 Å", "Bader_charge_e": 1.49}]}, {"line": "O 1s", "atom": "O3", "which": "the O whose bonds the defect changes most, or one of several such, which is on or near a site of its own, 1.8 Å from the nearest part of the defect", "neighbours_in_r²SCAN": "1 O at 1.49 Å, 2 Al at 1.87 to 1.93 Å and 1 Ca at 2.16 Å", "Bader_charge_in_r²SCAN_e": -0.87, "against": "the line of O in the perfect crystal", "note": "With the hole the lowest empty level lies only 0.03 eV in r²SCAN and 0.03 eV in PBEsol above the highest filled one, at this k-point, and the far atoms feel only part of the charge that they do of a hole in the perfect crystal (68% in PBEsol). So some charge may have fallen towards that hole, or another final state may lie close by, and this shift is less sure.", "shift_eV": {"r²SCAN": 1.29, "HSE06": 1.68, "PBEsol": 1.11}, "agreement_between_methods": "The three methods agree on the sign. They span 0.57 eV, or 42% of their mean size.", "parts_in_r²SCAN_eV": {"initial_state": 1.93, "screening": -0.64}, "alignment_and_images_included_in_r²SCAN_eV": -0.73, "reference_sites_in_r²SCAN": [{"neighbours": "4 Al at 1.86 to 1.97 Å", "Bader_charge_e": -1.67}]}, {"line": "Al 2p", "atom": "Al18", "which": "the Al whose bonds the defect changes most, or one of several such, which is on or near a site of its own, 3.7 Å from the nearest part of the defect", "neighbours_in_r²SCAN": "6 O at 1.82 to 2.35 Å", "Bader_charge_in_r²SCAN_e": 2.5, "against": "the line of Al in the perfect crystal", "shift_eV": {"r²SCAN": 0.09, "HSE06": 0.11, "PBEsol": 0.06}, "agreement_between_methods": "The three methods don't settle the sign, as at least one is within 0.1 eV of zero. They span 0.05 eV.", "parts_in_r²SCAN_eV": {"initial_state": 0.11, "screening": -0.02}, "alignment_and_images_included_in_r²SCAN_eV": -0.68, "reference_sites_in_r²SCAN": [{"neighbours": "6 O at 1.86 to 1.97 Å", "Bader_charge_e": 2.51}]}], "structure_in_r²SCAN": {"shape": "One Al lies between the sites, with 6 O at 1.83 to 1.99 Å. One Ca lies 0.44 Å from a 6-fold site of Al, with 7 O at 2.12 to 2.89 Å. A 6-fold site of Al is empty, 2.02 Å from the Al and 2.47 Å from the Ca. A 6-fold site of Al is empty, 1.83 Å from the Al and 5.13 Å from the Ca. The two empty sites are 3.85 Å apart. Those two atoms are 3.61 Å apart. Of the host's other atoms, these have drawn together: O–O from 2.53 to 1.49 Å.", "largest_force_eV_per_Å": 0.01, "triplet_above_the_closed_shell_at_this_structure_and_k_point_eV": 3.06, "nearest_and_most_shifted_atoms": {"columns": "atom, x, y and z (Å from the defect's middle), Bader charge (e), and initial-state shift (eV; Al 2p, Ca 2p and O 1s) from its own site in the perfect crystal, or for one of the defect's own atoms from its reference", "rows": ["Al1 -0.518 -0.284 -0.727 +2.51 -0.99", "Ca2 1.551 0.861 1.995 +1.54 +0.74", "O3 0.431 -0.853 2.670 -0.87 +1.93", "O4 0.318 1.060 0.197 -1.63 -1.61", "O5 -1.447 -1.668 -1.626 -1.67 -0.82", "O6 1.142 -0.422 -1.650 -1.67 -1.17", "O7 -2.150 -0.183 0.332 -1.67 -0.90", "O8 -1.296 1.208 -1.669 -1.67 -1.14", "O9 -0.865 -1.593 2.672 -0.86 +2.04", "O10 0.230 -1.823 0.280 -1.67 -1.02", "O11 0.250 -1.632 -4.001 -1.64 -1.90", "O12 0.257 1.048 -4.004 -1.64 -1.93", "O13 -2.067 -0.281 -3.999 -1.64 -1.88", "O14 1.034 2.804 2.674 -1.63 -1.37", "O15 -1.223 1.040 2.791 -1.64 -1.44", "O16 3.670 0.950 2.648 -1.64 -1.39", "O17 2.663 -0.242 0.370 -1.64 -1.42", "Al18 -3.035 -1.667 3.582 +2.50 +0.11"]}, "references": {"Ca_Al(-1)": "One Ca lies on a 6-fold site of Al, with 6 O at 2.08 to 2.29 Å."}, "primitive_cell_Å": ["-4.7596 0.0000 0.0000", "2.3798 -4.1219 0.0000", "-2.3798 1.3740 4.3321"], "supercell_matrix": [[-2, -3, -1], [0, 2, -1], [3, 0, -1]], "nearest_image_Å": 12.7}, "run_times": ["r²SCAN relaxation in VASP, with core levels and a triplet's single point, 2 runs (189 to 190 atoms): 710 to 769 s each on 16 vCPUs (Intel Xeon).", "r²SCAN relaxation of the perfect cell in VASP, with core levels and Bader charges (190 atoms): 284 s on 16 vCPUs (AMD EPYC).", "r²SCAN single point in VASP, and its Bader charges in critic2, 3 runs (189 to 190 atoms): 166 to 296 s each on 16 vCPUs (AMD EPYC).", "r²SCAN single points without a core hole and with each, in VASP, from a semilocal warm-up, 4 runs (189 to 190 atoms): 305 to 1,115 s each on 16 vCPUs (AMD EPYC).", "HSE06 single point without a core hole, in VASP, from a semilocal warm-up, 3 runs (189 to 190 atoms): 968 to 1,023 s each on 16 vCPUs (AMD EPYC, Intel Xeon).", "HSE06 single point with a core hole, in VASP, from a semilocal warm-up, 6 runs (189 to 190 atoms): 932 to 2,700 s each on 16 vCPUs (AMD EPYC, Intel Xeon).", "PBEsol single points without a core hole and with each, in VASP, from a semilocal warm-up, 4 runs (189 to 190 atoms): 177 to 561 s each on 16 vCPUs (AMD EPYC).", "PBEsol single point without a core hole, in VASP, from a semilocal warm-up (190 atoms): 63 s on 16 vCPUs (Intel Xeon)."]}